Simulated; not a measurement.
{"formula": "NaBH4", "space_group": "P4_2/nmc", "property": "the elastic constants, and the bulk, shear and Young's moduli", "method": {"name": "small strains, starting from the crystal as relaxed in r²SCAN+D4", "program": "our DFT code", "run_in": "r²SCAN+D4", "as_run": ["Our DFT code strained the relaxed crystal, in r²SCAN+D4."], "by_quantity": ["elastic constant C₁₁, elastic constant C₁₂, elastic constant C₁₃, elastic constant C₃₃, elastic constant C₄₄, elastic constant C₆₆: r²SCAN+D4; in the model cell's axes, which needn't be the real crystal's"], "in_general": "The cell is strained slightly along each independent direction, its atoms are relaxed, and the elastic constants are read from the stresses, in the ground state's own method and magnetic order. The moduli are Hill's means for a dense polycrystal at 0 K. They say how a perfect crystal gives at first, and nothing of when it yields or breaks. Our DFT code, VASP or ABINIT gives the forces and stresses, and our own scripts fit the constants to them. Outside our DFT code they also relax the atoms, and they correct VASP's stress for its cutoff.", "caveats": ["At room temperature it is cubic, with its BH₄ ions oriented at random. This is the ordered tetragonal form that it takes when cold."]}, "notes": ["Our DFT code strained the relaxed crystal, in r²SCAN+D4."], "structure": {"origin_choice": 2, "cell": {"a": 4.276, "c": 5.79}, "sites": [["Na", "2a", 0.75, 0.25, 0.75], ["B", "2b", 0.75, 0.25, 0.25], ["H", "8g", 0.25, 0.5166, 0.6293]], "relaxed_in": "r²SCAN+D4", "starting_structure": "a calculated one from the Materials Project"}, "values": {"bulk_modulus_in_GPa": 23, "shear_modulus_in_GPa": 13, "Young's_modulus_in_GPa": 33}, "notes_on_the_results": {"notes": ["Elastic constants in GPa (atoms relaxed under strains of about 1%, x along a and y in the plane of a and b): C₁₁ = 46.4, C₁₂ = 8.3, C₁₃ = 11.4, C₃₃ = 50.3, C₄₄ = 10.2, C₆₆ = 10.4.", "A polycrystal, by Hill's mean: bulk modulus 22.8 GPa, shear modulus 13.1 GPa, Young's modulus 32.9 GPa, Poisson's ratio 0.26.", "A scan of these strained cells with the program dftd4 found no sharp step in D4."]}, "run_times": {"this_calculation": ["Our DFT code, r²SCAN+D4 relaxation in a fixed cell for the elastic constants, 4 runs (12 atoms, 245 k-points): from 5 s (3 steps) to 7 s (5 steps) on 16 vCPUs, summing to 23 s.", "Our DFT code, r²SCAN+D4 relaxation in a fixed cell for the elastic constants (12 atoms, 245 k-points, 1 step): 4 s on 4 vCPUs (AMD EPYC).", "dftd4, D4 dispersion coefficients under strain (12 atoms): 2 s on 4 vCPUs (AMD EPYC).", "Together these used 6.5 vCPU-minutes."]}}